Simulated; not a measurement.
{"material": "amorphous Hf₀.₇Al₀.₃O₁.₈₅ on AlGaAs₂", "family": "amorphous insulators on silicon, germanium and other cubic channels", "design": {"channel": "AlGaAs2", "host": "Hf", "guest": "Al", "share": 0.3, "nitrogen": 0}, "what": "one periodic stack of amorphous Hf₀.₇Al₀.₃O₁.₈₅ and AlGaAs₂(001), with two interfaces", "formula": "Al38Ga24Hf33As40O99", "method": "A stack is periodic, with two abrupt interfaces on AlGaAs₂(001), and has no native oxide, interlayer, hydrogen or fixed charge. Both of the channel's faces end in Al and Ga. The insulator has just enough extra anions to take the electrons of the faces' cut bonds. The channel is an unstrained, ordered cell of eight atoms, and not a random alloy. The insulator was melted and quenched between the faces by the learned potential PET-MAD, with every mass set to 25 u, under restraints that keep the channel whole, its back bonds free of anions, the anions apart and the film unpolarised. Then r²SCAN relaxed it for up to about eight steps at one k-point, with the channel's inner planes held, and lined up the two sides by the potentials at their atoms. The insulator's edges are medians over 6 cells of the glass alone, which PET-MAD quenched and r²SCAN relaxed. They are from PBE0 with 1/ε∞ of exact exchange, in one snapshot of PET-MAD's zero-point and 300 K vibrations. The channel's edges are HSE06's at r²SCAN's lattice, with the valence edge raised as spin–orbit coupling raises r²SCAN's. The code is our DFT code, but for the channel's lattice and spin–orbit shift and the glass's ε∞, which are VASP's.", "check_against_measurements": {"summary": "This method failed its check, against internal photoemission from one group on 12 channels and photoemission from seven groups on silicon. Between channels, a change in the insulator's conduction edge over the channel's valence edge was 0.68 eV off (root mean square), where 0.5 was allowed and predicting no change gives 0.70. A change of insulator was 0.69 eV off for electrons, against 0.64, and 0.87 for holes, against 0.92. Without silica, both were about twice as far off as predicting no change. Against internal photoemission, the conduction edges of insulators other than silica lay 0.5 eV too low on silicon, on average, and 0.5 eV too high on germanium. Barriers for holes were 0.7 eV too high on average, and Al₂O₃'s and HfO₂'s on silicon 0.9 to 2.3 eV too high. Nine of the alloy channels weren't compared, SiGe among them. The channel's gap, which the barrier for electrons subtracts, is unchecked, as are the density, the permittivity and the bonds.", "properties": {}}, "caveats": ["The potential feels no long-range field, and it sets where the ions near the interface end up, and so the interface's dipole. Melting eight pairs again in r²SCAN moved their mean barriers by up to 0.7 eV, and the standard errors leave that out.", "A stack has a gap if r²SCAN gives it over 0.3 eV at its one k-point. The others are averaged in, and the mean is unsound if they are the majority.", "By our own rule, a cell is partly crystallised if its cations' strongest Bragg peak is over half a perfect crystal's. Glassy ones have 0.15 to 0.4 of it, and some lie between.", "The hybrid's gaps of these glasses can miss those of real films by about 2 eV either way. Silica's is 9.9 eV against a measured 8.9 (Afanas'ev and Stesmans, 2000)."], "this_stack": {"electron_barrier_ev": 1.706, "hole_barrier_ev": 2.934, "r2scan_gap_at_one_k_point_ev": 2.09}, "mean_of_all_stacks": {"electron_barrier_ev": 1.351, "hole_barrier_ev": 3.29, "percent_with_a_gap": 100.0}, "partly_crystallised": false, "strongest_bragg_peak_of_the_cations": 0.177, "mean_atom_of_the_channel_faces": {"bonds_to_insulator_anions": 2.0, "bonds_to_insulator_cations": 0.188, "bonds_along_the_face": 0.0, "share_with_under_four_bonds": 0.0}, "largest_force_left_ev_angstrom": 0.051, "quench_ps": 13.8, "structure_from_learned_potential": {"lattice_angstrom": [[11.347, 0.0, 0.0], [0.0, 11.347, 0.0], [0.0, 0.0, 31.392]], "sites_fractional": [["Al", 0.0349, 0.0369, 0.453], ["Ga", 0.2393, 0.2485, 0.4418], ["Al", 0.0238, 0.5509, 0.4644], ["Ga", 0.2348, 0.7515, 0.4403], ["Al", 0.5195, 0.0592, 0.4668], ["Ga", 0.7382, 0.2545, 0.4537], ["Al", 0.4812, 0.5383, 0.4582], ["Ga", 0.6987, 0.7294, 0.4599], ["As", 0.1138, 0.3946, 0.4098], ["As", 0.3876, 0.1302, 0.4069], ["As", 0.1151, 0.8892, 0.4032], ["As", 0.3745, 0.6316, 0.4005], ["As", 0.6107, 0.3889, 0.4133], ["As", 0.8798, 0.1376, 0.41], ["As", 0.6088, 0.8889, 0.4166], ["As", 0.8689, 0.6364, 0.415], ["Al", 0.0012, 0.258, 0.3626], ["Ga", 0.2565, 0.0031, 0.3613], ["Al", 0.9916, 0.7506, 0.3629], ["Ga", 0.2484, 0.498, 0.3609], ["Al", 0.5061, 0.2577, 0.362], ["Ga", 0.7506, 0.0001, 0.3665], ["Al", 0.5058, 0.761, 0.3622], ["Ga", 0.7512, 0.5039, 0.3662], ["As", 0.1246, 0.125, 0.3163], ["As", 0.3754, 0.375, 0.3163], ["As", 0.1246, 0.625, 0.3163], ["As", 0.3754, 0.875, 0.3163], ["As", 0.6246, 0.125, 0.3163], ["As", 0.8754, 0.375, 0.3163], ["As", 0.6246, 0.625, 0.3163], ["As", 0.8754, 0.875, 0.3163], ["Al", 0.0, 0.0, 0.2711], ["Ga", 0.25, 0.25, 0.2711], ["Al", 0.0, 0.5, 0.2711], ["Ga", 0.25, 0.75, 0.2711], ["Al", 0.5, 0.0, 0.2711], ["Ga", 0.75, 0.25, 0.2711], ["Al", 0.5, 0.5, 0.2711], ["Ga", 0.75, 0.75, 0.2711], ["As", 0.1246, 0.375, 0.2259], ["As", 0.3754, 0.125, 0.2259], ["As", 0.1246, 0.875, 0.2259], ["As", 0.3754, 0.625, 0.2259], ["As", 0.6246, 0.375, 0.2259], ["As", 0.8754, 0.125, 0.2259], ["As", 0.6246, 0.875, 0.2259], ["As", 0.8754, 0.625, 0.2259], ["Al", 0.0, 0.25, 0.1807], ["Ga", 0.25, 0.0, 0.1807], ["Al", 0.0, 0.75, 0.1807], ["Ga", 0.25, 0.5, 0.1807], ["Al", 0.5, 0.25, 0.1807], ["Ga", 0.75, 0.0, 0.1807], ["Al", 0.5, 0.75, 0.1807], ["Ga", 0.75, 0.5, 0.1807], ["As", 0.1246, 0.125, 0.1355], ["As", 0.3754, 0.375, 0.1355], ["As", 0.1246, 0.625, 0.1355], ["As", 0.3754, 0.875, 0.1355], ["As", 0.6246, 0.125, 0.1355], ["As", 0.8754, 0.375, 0.1355], ["As", 0.6246, 0.625, 0.1355], ["As", 0.8754, 0.875, 0.1355], ["Al", 0.0109, 0.9931, 0.088], ["Ga", 0.2516, 0.2457, 0.0904], ["Al", 0.0045, 0.4976, 0.0915], ["Ga", 0.2578, 0.7445, 0.0865], ["Al", 0.4972, 0.0005, 0.0884], ["Ga", 0.7487, 0.2449, 0.0889], ["Al", 0.5031, 0.4917, 0.0869], ["Ga", 0.7498, 0.7492, 0.0934], ["As", 0.1256, 0.3693, 0.0461], ["As", 0.365, 0.1198, 0.0421], ["As", 0.1306, 0.8608, 0.039], ["As", 0.3845, 0.6163, 0.0362], ["As", 0.616, 0.3519, 0.0405], ["As", 0.8823, 0.1191, 0.0434], ["As", 0.623, 0.8635, 0.0448], ["As", 0.8744, 0.6246, 0.052], ["Al", 0.9705, 0.2778, 0.0008], ["Ga", 0.2497, 0.9878, 0.9914], ["Al", 0.9901, 0.7315, 0.999], ["Ga", 0.2634, 0.4667, 0.9969], ["Al", 0.4694, 0.2397, 0.9886], ["Ga", 0.7849, 0.9574, 0.0061], ["Al", 0.5557, 0.7017, 0.9946], ["Ga", 0.7573, 0.4887, 0.0106], ["O", 0.3015, 0.6596, 0.8798], ["O", 0.4458, 0.1279, 0.6881], ["O", 0.3643, 0.5295, 0.4956], ["O", 0.3921, 0.4172, 0.8744], ["O", 0.1577, 0.1211, 0.471], ["O", 0.5139, 0.9811, 0.883], ["O", 0.7798, 0.7745, 0.8946], ["O", 0.8836, 0.4011, 0.9876], ["O", 0.2217, 0.3413, 0.8194], ["O", 0.435, 0.0703, 0.5145], ["O", 0.3972, 0.1585, 0.8502], ["Hf", 0.9717, 0.9938, 0.6731], ["Hf", 0.4354, 0.9512, 0.7043], ["O", 0.6861, 0.0022, 0.8044], ["O", 0.2669, 0.0109, 0.7267], ["Hf", 0.1846, 0.8305, 0.697], ["O", 0.3708, 0.2703, 0.7519], ["Hf", 0.3722, 0.4174, 0.6974], ["O", 0.6379, 0.7576, 0.8064], ["Hf", 0.3396, 0.4038, 0.5424], ["O", 0.1643, 0.6665, 0.7253], ["O", 0.5687, 0.5869, 0.8716], ["O", 0.1879, 0.7472, 0.5737], ["Hf", 0.2054, 0.1854, 0.7334], ["O", 0.9783, 0.6122, 0.6077], ["Hf", 0.0538, 0.3116, 0.8175], ["O", 0.3731, 0.9426, 0.9541], ["Al", 0.5259, 0.0776, 0.561], ["Hf", 0.2361, 0.1369, 0.5316], ["O", 0.8287, 0.6343, 0.6718], ["O", 0.9316, 0.192, 0.7895], ["O", 0.8884, 0.4298, 0.7126], ["Hf", 0.6964, 0.6358, 0.9134], ["Al", 0.8483, 0.4207, 0.5367], ["O", 0.055, 0.8191, 0.9092], ["O", 0.2498, 0.9569, 0.6521], ["O", 0.441, 0.5571, 0.8037], ["O", 0.0073, 0.4403, 0.8708], ["O", 0.256, 0.2293, 0.9087], ["O", 0.8445, 0.0625, 0.7124], ["Hf", 0.531, 0.0472, 0.8226], ["Al", 0.7409, 0.8687, 0.5579], ["O", 0.0279, 0.6166, 0.966], ["O", 0.3175, 0.5156, 0.6446], ["O", 0.7478, 0.8171, 0.7347], ["O", 0.3122, 0.248, 0.5762], ["O", 0.0293, 0.8259, 0.6602], ["O", 0.7085, 0.7496, 0.5948], ["O", 0.1719, 0.0517, 0.9417], ["O", 0.9366, 0.2738, 0.6546], ["O", 0.2943, 0.2896, 0.4965], ["Hf", 0.335, 0.0589, 0.9028], ["O", 0.0055, 0.0718, 0.6207], ["Hf", 0.3662, 0.1894, 0.6351], ["Hf", 0.9904, 0.4698, 0.9359], ["O", 0.4415, 0.5939, 0.7083], ["O", 0.4277, 0.7152, 0.5699], ["O", 0.3201, 0.8019, 0.4872], ["Al", 0.7376, 0.8652, 0.7903], ["O", 0.6617, 0.0017, 0.554], ["O", 0.2188, 0.5165, 0.5641], ["Al", 0.8067, 0.6692, 0.7259], ["O", 0.7039, 0.7712, 0.5172], ["Hf", 0.9059, 0.4572, 0.6448], ["Hf", 0.3859, 0.306, 0.8182], ["Hf", 0.9169, 0.2373, 0.7216], ["O", 0.591, 0.6132, 0.486], ["O", 0.2776, 0.9412, 0.8613], ["Hf", 0.5581, 0.9548, 0.9418], ["Hf", 0.0035, 0.004, 0.5579], ["Al", 0.9482, 0.5548, 0.8357], ["O", 0.1948, 0.4588, 0.9421], ["O", 0.9445, 0.6686, 0.7518], ["O", 0.0793, 0.3174, 0.7444], ["O", 0.603, 0.011, 0.7169], ["O", 0.0898, 0.879, 0.7479], ["Hf", 0.1614, 0.5974, 0.6179], ["Hf", 0.3241, 0.6451, 0.7578], ["Hf", 0.2786, 0.6761, 0.5255], ["Hf", 0.2414, 0.9461, 0.7894], ["O", 0.1967, 0.9794, 0.5607], ["O", 0.8119, 0.903, 0.6576], ["Al", 0.0062, 0.7878, 0.7869], ["Hf", 0.3067, 0.8773, 0.6012], ["O", 0.8883, 0.0176, 0.8783], ["Hf", 0.6392, 0.5932, 0.8071], ["Al", 0.4132, 0.5701, 0.8611], ["O", 0.0259, 0.273, 0.9488], ["Al", 0.3074, 0.3707, 0.9193], ["O", 0.0827, 0.1833, 0.5571], ["O", 0.7309, 0.9812, 0.9509], ["O", 0.2605, 0.274, 0.6761], ["O", 0.2596, 0.7619, 0.8023], ["Hf", 0.606, 0.6369, 0.5556], ["O", 0.0578, 0.1187, 0.7063], ["Hf", 0.0622, 0.5128, 0.7329], ["Hf", 0.6086, 0.3912, 0.6027], ["O", 0.7247, 0.4969, 0.5618], ["Hf", 0.8946, 0.8831, 0.9166], ["O", 0.943, 0.4934, 0.5043], ["O", 0.2629, 0.7305, 0.6451], ["O", 0.5015, 0.4511, 0.5551], ["O", 0.3484, 0.8032, 0.7265], ["Hf", 0.8739, 0.7512, 0.6265], ["O", 0.7316, 0.2679, 0.7275], ["O", 0.7026, 0.557, 0.7447], ["O", 0.4282, 0.976, 0.7801], ["O", 0.0885, 0.9065, 0.8251], ["O", 0.892, 0.872, 0.5741], ["O", 0.3856, 0.3606, 0.9695], ["O", 0.8977, 0.8493, 0.9821], ["O", 0.1653, 0.1123, 0.7915], ["O", 0.8867, 0.8833, 0.8003], ["Hf", 0.9705, 0.0431, 0.8253], ["Al", 0.7298, 0.1598, 0.537], ["Hf", 0.1768, 0.7763, 0.8652], ["O", 0.0747, 0.4992, 0.667], ["O", 0.0504, 0.1777, 0.8643], ["O", 0.0366, 0.6853, 0.8321], ["O", 0.564, 0.5695, 0.6191], ["O", 0.4209, 0.0376, 0.5995], ["O", 0.1434, 0.6445, 0.4773], ["O", 0.498, 0.1339, 0.9496], ["O", 0.7927, 0.5699, 0.8339], ["O", 0.7829, 0.296, 0.5103], ["Al", 0.9602, 0.2199, 0.5986], ["O", 0.4723, 0.3256, 0.6382], ["Al", 0.1088, 0.18, 0.9166], ["O", 0.5664, 0.7733, 0.9452], ["O", 0.7243, 0.4148, 0.6528], ["Al", 0.7094, 0.4214, 0.7108], ["O", 0.5536, 0.2143, 0.7961], ["O", 0.6517, 0.1325, 0.4834], ["Hf", 0.4384, 0.6594, 0.6487], ["O", 0.8628, 0.1292, 0.5646], ["O", 0.9155, 0.3695, 0.5849], ["O", 0.6587, 0.592, 0.9778], ["O", 0.6087, 0.216, 0.5715], ["Al", 0.7385, 0.9496, 0.704], ["O", 0.8315, 0.5327, 0.9204], ["O", 0.255, 0.48, 0.7409], ["O", 0.5469, 0.381, 0.716], ["O", 0.4648, 0.8399, 0.6531], ["O", 0.9744, 0.9784, 0.498], ["Hf", 0.5612, 0.2082, 0.7329], ["O", 0.9986, 0.4695, 0.7924]]}, "structure_after_r2scan": {"lattice_angstrom": [[11.347, 0.0, 0.0], [0.0, 11.347, 0.0], [0.0, 0.0, 31.392]], "sites_fractional": [["Al", 0.0275, 0.0334, 0.452], ["Ga", 0.2346, 0.2439, 0.4418], ["Al", 0.0219, 0.5425, 0.4628], ["Ga", 0.2333, 0.7477, 0.4408], ["Al", 0.5131, 0.0504, 0.466], ["Ga", 0.732, 0.2471, 0.4537], ["Al", 0.4792, 0.5295, 0.4571], ["Ga", 0.6968, 0.7222, 0.459], ["As", 0.1135, 0.3911, 0.4091], ["As", 0.3835, 0.1273, 0.407], ["As", 0.1141, 0.8856, 0.4038], ["As", 0.3724, 0.6297, 0.4007], ["As", 0.6088, 0.3837, 0.413], ["As", 0.8755, 0.1366, 0.4092], ["As", 0.6083, 0.8839, 0.4163], ["As", 0.867, 0.6339, 0.4147], ["Al", 0.9995, 0.2561, 0.3622], ["Ga", 0.2542, 0.0006, 0.3613], ["Al", 0.9903, 0.7485, 0.3628], ["Ga", 0.2474, 0.4966, 0.3606], ["Al", 0.503, 0.2545, 0.3619], ["Ga", 0.7488, 0.9979, 0.3661], ["Al", 0.5039, 0.7588, 0.3621], ["Ga", 0.7505, 0.5017, 0.3659], ["As", 0.1246, 0.125, 0.3163], ["As", 0.3754, 0.375, 0.3163], ["As", 0.1246, 0.625, 0.3163], ["As", 0.3754, 0.875, 0.3163], ["As", 0.6246, 0.125, 0.3163], ["As", 0.8754, 0.375, 0.3163], ["As", 0.6246, 0.625, 0.3163], ["As", 0.8754, 0.875, 0.3163], ["Al", 0.0, 0.0, 0.2711], ["Ga", 0.25, 0.25, 0.2711], ["Al", 0.0, 0.5, 0.2711], ["Ga", 0.25, 0.75, 0.2711], ["Al", 0.5, 0.0, 0.2711], ["Ga", 0.75, 0.25, 0.2711], ["Al", 0.5, 0.5, 0.2711], ["Ga", 0.75, 0.75, 0.2711], ["As", 0.1246, 0.375, 0.2259], ["As", 0.3754, 0.125, 0.2259], ["As", 0.1246, 0.875, 0.2259], ["As", 0.3754, 0.625, 0.2259], ["As", 0.6246, 0.375, 0.2259], ["As", 0.8754, 0.125, 0.2259], ["As", 0.6246, 0.875, 0.2259], ["As", 0.8754, 0.625, 0.2259], ["Al", 0.0, 0.25, 0.1807], ["Ga", 0.25, 0.0, 0.1807], ["Al", 0.0, 0.75, 0.1807], ["Ga", 0.25, 0.5, 0.1807], ["Al", 0.5, 0.25, 0.1807], ["Ga", 0.75, 0.0, 0.1807], ["Al", 0.5, 0.75, 0.1807], ["Ga", 0.75, 0.5, 0.1807], ["As", 0.1246, 0.125, 0.1355], ["As", 0.3754, 0.375, 0.1355], ["As", 0.1246, 0.625, 0.1355], ["As", 0.3754, 0.875, 0.1355], ["As", 0.6246, 0.125, 0.1355], ["As", 0.8754, 0.375, 0.1355], ["As", 0.6246, 0.625, 0.1355], ["As", 0.8754, 0.875, 0.1355], ["Al", 0.0127, 0.9918, 0.0878], ["Ga", 0.2515, 0.2452, 0.0906], ["Al", 0.0061, 0.4964, 0.0912], ["Ga", 0.2608, 0.7432, 0.0865], ["Al", 0.4984, 0.999, 0.0875], ["Ga", 0.7523, 0.2426, 0.0896], ["Al", 0.5034, 0.4939, 0.0874], ["Ga", 0.7517, 0.7479, 0.0927], ["As", 0.1275, 0.3682, 0.0451], ["As", 0.3662, 0.1219, 0.0422], ["As", 0.1357, 0.8612, 0.0387], ["As", 0.3893, 0.6162, 0.0347], ["As", 0.6229, 0.3574, 0.0432], ["As", 0.8842, 0.1165, 0.0425], ["As", 0.628, 0.864, 0.0424], ["As", 0.8791, 0.6252, 0.0509], ["Al", 0.9731, 0.2744, 0.0001], ["Ga", 0.2533, 0.9915, 0.9904], ["Al", 0.0013, 0.7271, 0.9982], ["Ga", 0.2692, 0.4628, 0.996], ["Al", 0.4879, 0.2428, 0.9939], ["Ga", 0.7955, 0.9528, 0.0031], ["Al", 0.563, 0.7017, 0.9925], ["Ga", 0.763, 0.4891, 0.0096], ["O", 0.3056, 0.6415, 0.8784], ["O", 0.47, 0.1109, 0.6833], ["O", 0.3633, 0.5179, 0.4949], ["O", 0.3929, 0.4011, 0.8722], ["O", 0.15, 0.1175, 0.4705], ["O", 0.5157, 0.9951, 0.886], ["O", 0.7855, 0.7713, 0.8894], ["O", 0.8854, 0.3969, 0.9854], ["O", 0.2259, 0.3087, 0.8091], ["O", 0.4275, 0.0595, 0.5136], ["O", 0.3899, 0.1438, 0.8459], ["Hf", 0.9931, 0.9775, 0.6727], ["Hf", 0.454, 0.9423, 0.7104], ["O", 0.6929, 0.9838, 0.8113], ["O", 0.2892, 0.0119, 0.7239], ["Hf", 0.1887, 0.8053, 0.6943], ["O", 0.3867, 0.2505, 0.7499], ["Hf", 0.3814, 0.4111, 0.6935], ["O", 0.6484, 0.7402, 0.8052], ["Hf", 0.3401, 0.3933, 0.5427], ["O", 0.1707, 0.6466, 0.7225], ["O", 0.5734, 0.5753, 0.8713], ["O", 0.1818, 0.7359, 0.5718], ["Hf", 0.2129, 0.1781, 0.7365], ["O", 0.9755, 0.598, 0.6054], ["Hf", 0.0549, 0.3048, 0.8177], ["O", 0.3818, 0.955, 0.9536], ["Al", 0.5161, 0.0615, 0.5605], ["Hf", 0.228, 0.1321, 0.5311], ["O", 0.8257, 0.6229, 0.6702], ["O", 0.9424, 0.1837, 0.7889], ["O", 0.8922, 0.4212, 0.7108], ["Hf", 0.7021, 0.6359, 0.9116], ["Al", 0.8468, 0.4096, 0.5352], ["O", 0.06, 0.7998, 0.9079], ["O", 0.2026, 0.944, 0.6483], ["O", 0.4474, 0.5388, 0.8024], ["O", 0.0134, 0.4301, 0.8702], ["O", 0.2651, 0.2154, 0.9102], ["O", 0.8638, 0.0508, 0.7116], ["Hf", 0.539, 0.0399, 0.8235], ["Al", 0.7347, 0.8567, 0.5578], ["O", 0.0448, 0.6054, 0.9693], ["O", 0.3205, 0.5086, 0.6422], ["O", 0.7522, 0.8075, 0.735], ["O", 0.3127, 0.2363, 0.5762], ["O", 0.0296, 0.7967, 0.6583], ["O", 0.7022, 0.74, 0.5947], ["O", 0.1691, 0.0375, 0.9391], ["O", 0.9409, 0.2651, 0.6532], ["O", 0.288, 0.2824, 0.4968], ["Hf", 0.3294, 0.0396, 0.8982], ["O", 0.9941, 0.0588, 0.6197], ["Hf", 0.3728, 0.1799, 0.6354], ["Hf", 0.9981, 0.4657, 0.9364], ["O", 0.4418, 0.59, 0.705], ["O", 0.4286, 0.6949, 0.5704], ["O", 0.3188, 0.7934, 0.4885], ["Al", 0.7458, 0.8531, 0.7916], ["O", 0.6531, 0.9881, 0.5527], ["O", 0.2172, 0.505, 0.5635], ["Al", 0.8092, 0.6598, 0.7247], ["O", 0.705, 0.7589, 0.5165], ["Hf", 0.9065, 0.4486, 0.6425], ["Hf", 0.3933, 0.2932, 0.8158], ["Hf", 0.9263, 0.2259, 0.7188], ["O", 0.5895, 0.6052, 0.4842], ["O", 0.2836, 0.9163, 0.8584], ["Hf", 0.5712, 0.9646, 0.9441], ["Hf", 0.9897, 0.9966, 0.5557], ["Al", 0.9499, 0.5428, 0.8356], ["O", 0.2035, 0.4467, 0.9411], ["O", 0.9494, 0.6591, 0.749], ["O", 0.0819, 0.3099, 0.7415], ["O", 0.6222, 0.0082, 0.7226], ["O", 0.0946, 0.8675, 0.7426], ["Hf", 0.1601, 0.5873, 0.6165], ["Hf", 0.3305, 0.6266, 0.7563], ["Hf", 0.2765, 0.6631, 0.5244], ["Hf", 0.2539, 0.9186, 0.7845], ["O", 0.1801, 0.9702, 0.5569], ["O", 0.8236, 0.891, 0.6588], ["Al", 0.0116, 0.7759, 0.7844], ["Hf", 0.2796, 0.8773, 0.5992], ["O", 0.9183, 0.007, 0.8761], ["Hf", 0.6444, 0.5764, 0.8062], ["Al", 0.4193, 0.5545, 0.8602], ["O", 0.0307, 0.2659, 0.9484], ["Al", 0.317, 0.3568, 0.92], ["O", 0.0763, 0.1765, 0.5575], ["O", 0.7492, 0.973, 0.9465], ["O", 0.2716, 0.2598, 0.6769], ["O", 0.2606, 0.7358, 0.8009], ["Hf", 0.6071, 0.6251, 0.5538], ["O", 0.072, 0.1124, 0.7042], ["Hf", 0.0632, 0.4976, 0.7309], ["Hf", 0.6109, 0.3816, 0.6016], ["O", 0.7259, 0.4878, 0.5602], ["Hf", 0.902, 0.8747, 0.9142], ["O", 0.9415, 0.4791, 0.5017], ["O", 0.2685, 0.7226, 0.6417], ["O", 0.5035, 0.4377, 0.5535], ["O", 0.3415, 0.8002, 0.731], ["Hf", 0.8748, 0.7406, 0.6259], ["O", 0.7396, 0.2579, 0.7263], ["O", 0.7084, 0.5457, 0.7438], ["O", 0.4415, 0.9564, 0.7813], ["O", 0.0995, 0.8821, 0.8205], ["O", 0.8866, 0.8606, 0.5727], ["O", 0.3975, 0.3529, 0.9695], ["O", 0.9074, 0.8421, 0.9804], ["O", 0.1657, 0.0794, 0.7891], ["O", 0.8966, 0.8788, 0.7963], ["Hf", 0.9933, 0.0312, 0.8214], ["Al", 0.7194, 0.149, 0.5363], ["Hf", 0.1783, 0.7559, 0.8634], ["O", 0.0768, 0.4868, 0.6647], ["O", 0.0668, 0.1718, 0.8626], ["O", 0.0355, 0.6725, 0.8303], ["O", 0.5677, 0.5546, 0.6182], ["O", 0.4061, 0.0195, 0.5983], ["O", 0.1417, 0.6363, 0.4764], ["O", 0.5501, 0.1308, 0.9641], ["O", 0.795, 0.5497, 0.8335], ["O", 0.7751, 0.2861, 0.5102], ["Al", 0.9555, 0.2089, 0.5982], ["O", 0.4737, 0.3197, 0.6376], ["Al", 0.1139, 0.1725, 0.9163], ["O", 0.5778, 0.7755, 0.9437], ["O", 0.7274, 0.4016, 0.6515], ["Al", 0.7165, 0.4113, 0.7098], ["O", 0.5628, 0.2039, 0.7967], ["O", 0.6453, 0.1239, 0.4823], ["Hf", 0.443, 0.6558, 0.6435], ["O", 0.8535, 0.1209, 0.5637], ["O", 0.911, 0.3577, 0.5836], ["O", 0.6639, 0.5892, 0.9758], ["O", 0.5982, 0.2005, 0.5715], ["Al", 0.7538, 0.9419, 0.7052], ["O", 0.8471, 0.5437, 0.9196], ["O", 0.2649, 0.4628, 0.7392], ["O", 0.5545, 0.3733, 0.7146], ["O", 0.4707, 0.8299, 0.6609], ["O", 0.9604, 0.9754, 0.4958], ["Hf", 0.57, 0.1994, 0.7321], ["O", 0.0025, 0.4613, 0.7914]]}, "definitions": "The barrier for holes is the channel's valence edge less the insulator's, and that for electrons is the insulator's conduction edge less the channel's. By our own rule, the glass's valence edge passes over one filled level for every 20 anions, which in oxides usually puts it 0.2 to 0.7 eV under the highest, and with nitrogen can put it further. Its conduction edge passes over up to as many empty levels that are spread over fewer than ten atoms.", "run_times": ["r²SCAN and HSE06 on the channel's crystal in our DFT code (8 atoms): 41 s on 16 vCPUs (AMD EPYC).", "melt, quench and vibrations of the glass with PET-MAD, 6 runs (114 atoms): 2,317 to 2,909 s each on 4 vCPUs (AMD EPYC).", "r²SCAN relaxation of the glass in our DFT code, 6 runs (114 atoms): 196 to 564 s each on 16 vCPUs (AMD EPYC, Intel Xeon).", "levels of the glass in our DFT code, once with HSE06 and twice with dielectric-dependent PBE0, 6 runs (114 atoms): 466 to 752 s each on 16 vCPUs (AMD EPYC).", "melt and quench of the insulator on the channel with PET-MAD, 10 runs (234 atoms): 655 to 1,083 s each on 16 vCPUs (AMD EPYC, Intel Xeon).", "r²SCAN relaxation of the stack in our DFT code, 10 runs (234 atoms): 246 to 493 s each on 16 vCPUs (AMD EPYC, Intel Xeon)."]}